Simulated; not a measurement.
{"formula": "La3NpP2N8", "space_group": "P-3m1", "property": "band gap", "method": {"name": "HSE06, without phonons or spin–orbit coupling", "program": "dft", "known_error": "We have no test on such magnets, and in our tests on four magnetic dioxides of actinides HSE06 missed the measured gap by 0.3 eV on average."}, "notes": ["Whether the gap is direct is judged in the zone of the magnetic cell, which is twice as large as the crystal's primitive cell and folds its bands.", "Spin–orbit coupling, which is left out, splits the 5f bands of neptunium, and may change this gap markedly.", "HSE06 with spin–orbit coupling isn't set up here for magnets.", "The remaining notes are on the crystal's structure and ground state.", "A partly filled 5f shell has several states in r²SCAN, and a calculation can end in one that is up to 0.1 eV per atom above the lowest, with another gap and another ranking of the magnetic orders.", "The ground state's moments on neptunium are the spins alone, without the orbital moments that spin–orbit coupling brings. The real moments on neptunium, and their order, may be quite different, or they may vanish.", "r²SCAN puts the filled 5f levels of neptunium too high and the empty ones too low, so the real gap may be much wider than r²SCAN's.", "The ground state's two gaps alone don't show whether spin–orbit coupling has inverted the bands.", "r²SCAN can choose the wrong magnetic order, or give one to a crystal that really has none."], "caution": "The crystal's structure or ground state is in some doubt; see the notes after the results.", "values": {"band_gap_eV": 1.75, "gap_type": "indirect", "least_direct_gap_eV": 1.96, "band_gap_with_spin_orbit_eV": null}, "structure": {"cell": {"a": 5.63, "c": 7.103}, "sites": [["La", "1a", 0, 0, 0], ["La", "2d", "1/3", "2/3", 0.3216], ["Np", "1b", 0, 0, 0.5], ["P", "2d", "1/3", "2/3", 0.7862], ["N", "2d", "1/3", "2/3", 0.0106], ["N", "6i", 0.1771, 0.8229, 0.694]], "relaxed_in": "r²SCAN", "starting_structure": "a calculated one from the Alexandria database"}, "ground_state": {"method": "r²SCAN", "program": "dft", "energy_above_hull_meV_per_atom": 26, "band_gap_eV": 0.36, "band_gap_with_spin_orbit_eV": 0.27, "magnetic_order": "antiferromagnetic", "kind_of_order_is_decided_in_this_method": false}, "notes_on_the_results": {"notes": ["The remaining notes are on the crystal's structure and ground state.", "The magnetic order is undecided, since the lowest states are too close to rank with confidence.", "The gap depends on the order: in r²SCAN and on the same k-points, another state, with a net moment of 2.0 μB per formula unit, has a gap that is 0.07 eV narrower.", "A run with spin–orbit coupling can settle in several states, so it was started both afresh and from the saved density of a run without the coupling. The start from the density gives the values with the coupling, since it ended 87 meV per Np atom below the fresh start, which had a gap of 0.18 eV. These starts can't rule out a still lower state. Each run that read the density was on the DFT code, and its time includes a repeat of the run that saved it."]}, "run_times": {"this_property": ["HSE06 single point with band energies (28 atoms, 36 k-points, bands at 3 k-points, spin-polarised): 7.3 min on 16 vCPUs (Intel Xeon).", "HSE06 single point with band energies (28 atoms, 36 k-points, bands at 3 k-points, spin-polarised): 42 min on 32 vCPUs (Intel Xeon).", "PBEsol+U single point, 2 runs (28 atoms, 9 k-points, spin-polarised): 9 to 18 s each on 4 vCPUs.", "PBEsol+U search for the lowest filling of the orbitals (28 atoms, 9 k-points, spin-polarised, light settings): 3.8 min on 4 vCPUs (Intel Xeon).", "Together these used 25 vCPU-hours."]}}